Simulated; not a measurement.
{"formula": "Bi3SbSe6", "space_group": "P2_1/m", "property": "refractive index and optical absorption", "method": {"name": "r²SCAN with spin–orbit coupling, by independent particles, with the shift that would give HSE06's gap without the coupling, and without excitons, local fields or phonons", "program": "dft", "known_error": "In our tests it missed 15 measured gaps of compounds of Tl, Pb or Bi by 0.4 eV on average, mostly too low, and eight refractive indices were 4% too high."}, "notes": ["Each transition is smeared by 0.1 eV, which limits how well an onset is placed.", "Local fields would lower the index and the absorption most for light polarised perpendicular to its layers. In our tests on four layered semiconductors, that index less the one within the layers was 0.2 to 0.6 too high, so a large birefringence may be half the real one, and a small one many times too small or of the wrong sign.", "The remaining notes are on the crystal's structure and ground state.", "The ground state's band edges weren't searched for again with spin–orbit coupling, so its gap with that may be too wide. The ground state's two gaps alone don't show whether spin–orbit coupling has inverted the bands.", "Without spin–orbit coupling, the gap in r²SCAN+rVV10 of a compound of Pb, Bi or Po can be far wider than the real one, as it is in PbTe and Bi₂Te₃.", "With spin–orbit coupling a gap in r²SCAN+rVV10 is usually too narrow, unless the bands are inverted, so it needn't be nearer the real one than the gap without."], "structure": {"cell": {"a": 12.197, "b": 4.093, "c": 12.313, "beta": 107.94}, "sites": [["Bi", "2e", 0.0451, 0.25, 0.3364], ["Bi", "2e", 0.4246, 0.25, 0.8526], ["Bi", "2e", 0.6528, 0.25, 0.5692], ["Sb", "2e", 0.8157, 0.25, 0.0231], ["Se", "2e", 0.0349, 0.25, 0.8861], ["Se", "2e", 0.2344, 0.25, 0.2616], ["Se", "2e", 0.3906, 0.25, 0.0688], ["Se", "2e", 0.431, 0.25, 0.608], ["Se", "2e", 0.752, 0.25, 0.2088], ["Se", "2e", 0.8702, 0.25, 0.5069]], "relaxed_in": "r²SCAN+rVV10", "starting_structure": "a calculated one from the Alexandria database"}, "values": {"refractive_index_at_long_wavelengths": 4.13, "electronic_permittivity": 17.0, "refractive_index_at_589_nm": 4.92, "refractive_index_at_589_nm_by_polarisation": {"along c": 4.62, "along b": 4.94, "perpendicular to the bc plane": 5.21}, "birefringence_at_long_wavelengths": 0.454, "birefringence_at_589_nm": 0.581, "abbe_number": null, "onset_of_direct_absorption_at_1_per_μm_eV": 0.97, "onset_above_band_gap_eV": 0.07, "onset_of_direct_absorption_at_10_per_μm_eV": 1.31, "direct_absorption_at_589_nm_per_μm": 39, "efficiency_of_an_ideal_solar_cell_0.5_μm_thick_by_direct_absorption_percent": 27.9}, "ground_state": {"method": "r²SCAN+rVV10", "program": "dft", "energy_above_hull_meV_per_atom": 24, "magnetic_order": "none"}, "notes_on_the_results": {"notes": ["Every transition is moved up by 0.22 eV, which without the coupling would make the least direct gap 1.22 eV, as in HSE06. The coupling narrows r²SCAN's least direct gap by 0.28 eV, to 0.72 eV, which the shift makes 0.94 eV. It narrows r²SCAN's band gap by 0.26 eV, and the same change turns the 1.15 eV in HSE06 into 0.89 eV.", "The polarisations' onsets lie close together: their spread, from where one reaches 1 per μm to where all do, is 0.03 eV.", "Up to 8 eV, the mean ε₂, smoothed, has a peak of 23 at 2.7 eV.", "Light of 589 nm lies above the direct gap, so the index there is the real part of a complex one, which we haven't tested and which can change fast with the wavelength. The mean index doesn't rise from 656 nm to 486, where it is 4.93 and 4.34, so it has no Abbe number.", "Sunlight (AM1.5G) offers 52.1 mA/cm² above the band gap of 0.89 eV, of which a film 500 nm thick on a mirror, with no reflection at its front, absorbs 50.0. With only the radiative loss of a perfect absorber with that gap, a film's efficiency would be 27.9%.", "Without the coupling, by the same functional and shift, absorption would reach 1 per μm at 1.31 eV, which is 0.16 eV above its band gap of 1.15 eV; the spread between polarisations would be 0.23 eV; at 589 nm the absorption would be 22 per μm and the index 5.04; a film's efficiency would be 28.3%."]}, "run_times": {"this_property": ["r²SCAN single point (20 atoms, 18 k-points): 15 s on 4 vCPUs (AMD EPYC 9R14).", "r²SCAN single point (20 atoms, 81 k-points): 10 s on 16 vCPUs (AMD EPYC).", "r²SCAN single point with band energies, 3 runs (20 atoms, 18 k-points): from 15 s (bands at 51 k-points) to 32 s (bands at 48 k-points) on 16 vCPUs (AMD EPYC), summing to 68 s.", "r²SCAN single point with band energies (20 atoms, 18 k-points, bands at 15 k-points): 40 s on 4 vCPUs (Intel Xeon Platinum 8488C).", "HSE06 single point with band energies (20 atoms, 36 k-points, bands at 6 k-points): 53 s on 32 vCPUs (AMD EPYC).", "r²SCAN+SOC single point with band energies (20 atoms, 18 k-points, with a search for the band edges over many further k-points): 40 s on 16 vCPUs (AMD EPYC).", "r²SCAN+SOC ground state and band symmetries (20 atoms, 24 k-points): 5.4 min on 16 vCPUs (AMD EPYC).", "r²SCAN+SOC single point with independent-particle optics (20 atoms, 36 k-points, 288-point k-mesh for the optics, 206 empty bands): 58 min on 32 vCPUs (AMD EPYC).", "r²SCAN single point with independent-particle optics (20 atoms, 36 k-points, 288-point k-mesh for the optics, 103 empty bands): 4.0 min on 16 vCPUs (AMD EPYC).", "r²SCAN single point with independent-particle optics (20 atoms, 36 k-points, 103 empty bands): 47 min on 4 vCPUs (AMD EPYC).", "Together these used 38 vCPU-hours."]}}